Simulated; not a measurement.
{"formula": "Y7ScO12", "space_group": "C2/c", "property": "core-level shift in X-ray photoemission", "of": {"line": "O 1s", "reference": "IrO₂, in space group 136"}, "method": {"name": "r²SCAN without spin–orbit coupling, with a core electron taken out of one atom in a supercell of 40 atoms, and the valence electrons relaxed (ΔSCF). Our own script subtracts the reference crystal's result", "program": "VASP 6.6.1, with our DFT code and pydefect 0.10.1 for a charged supercell's images", "known_error": "In our tests on 16 lines of oxides with a gap, 11 shifts were 0.4 to 1.5 eV above the measured ones, by 1.1 on average, and the others, which were Ti's and those of the narrow-gap Bi₂O₂Se, were up to 0.8 below them."}, "notes": ["The hole leaves the supercell charged. The screening part includes a correction of +0.65 eV for its periodic images, with the electrons' permittivity of 3.8 that our DFT code gives in r²SCAN.", "Counted from the valence band's top, as the known error's measurements of such crystals are too, a shift tells as much of that top as of the atom's charge. Counted from the Fermi level, as most spectra are, the line would lie higher by up to that top's real distance from the conduction band. The top is r²SCAN's, whose error differs between kinds of state, so a small shift between two crystals with unlike tops may be the functional's.", "The sites of O are numbered as the structure lists them, and a value without a site is the mean over its atoms.", "A positive shift is a higher binding energy than the reference's. The initial-state part is from the level's depth in the ground state, and the screening part is positive where the hole is screened less well than in the reference. Satellites, vibrations and surfaces are left out.", "The level's depth is from the crystal's own cell, and the screening part from two runs of the supercell with the same settings, with the hole and without. There the hole's atom is a species of its own, and the others may have softer PAW files.", "The reference was calculated at its measured structure.", "The remaining notes are on the crystal's structure and ground state.", "The gap in r²SCAN is typically 20 to 30% too narrow, by our tests."], "structure": {"cell": {"a": 14.833, "b": 10.518, "c": 10.51, "beta": 134.84}, "sites": [["Y", "4a", 0, 0, 0], ["Y", "4e", 0, 0.2203, 0.25], ["Y", "4e", 0, 0.7117, 0.25], ["Y", "8f", 0.216, 0.2514, 0.7176], ["Y", "8f", 0.2461, 0.4981, 0.5302], ["Sc", "4b", 0, 0.5, 0], ["O", "8f", 0.0903, 0.3738, 0.4571], ["O", "8f", 0.1003, 0.1314, 0.7436], ["O", "8f", 0.1262, 0.364, 0.0338], ["O", "8f", 0.1314, 0.1403, 0.2296], ["O", "8f", 0.1356, 0.41, 0.7628], ["O", "8f", 0.1408, 0.1008, 0.5104]], "relaxed_in": "r²SCAN", "starting_structure": "an ordered model of a disordered alloy, made by putting other elements into a structure from the Materials Project or the Crystallography Open Database and relaxing it with the learned potential PET-OMat"}, "values": {"binding_energy_from_the_valence_band_top_eV": 527.45, "binding_energy_shift_eV": -2.55, "initial_state_part_eV": -4.22, "screening_part_eV": 1.67, "binding_energy_from_the_valence_band_top_by_site_eV": {"O1": 527.43, "O2": 527.48, "O3": 527.39, "O4": 527.51, "O5": 527.43, "O6": 527.47}, "binding_energy_shift_by_site_eV": {"O1": -2.57, "O2": -2.52, "O3": -2.61, "O4": -2.49, "O5": -2.57, "O6": -2.53}, "initial_state_part_by_site_eV": {"O1": -4.24, "O2": -4.19, "O3": -4.24, "O4": -4.2, "O5": -4.22, "O6": -4.22}, "screening_part_by_site_eV": {"O1": 1.67, "O2": 1.67, "O3": 1.63, "O4": 1.71, "O5": 1.65, "O6": 1.69}, "counted_from": "the valence band's top", "reference_counted_from": "the Fermi level"}, "ground_state": {"method": "r²SCAN", "program": "our DFT code", "energy_above_hull_meV_per_atom": 14, "magnetic_order": "none"}, "run_times": {"this_property": ["Our DFT code, r²SCAN DFPT permittivity and Born charges with their ground state (40 atoms, 24 k-points, further k-points of its own for the field's response): 37 s on 16 vCPUs (AMD EPYC).", "pydefect, image-charge correction: 2 s on 4 vCPUs (AMD EPYC).", "Its runs, timed or not, include those on its reference."]}}